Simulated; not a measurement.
{"formula": "NaCmI4", "space_group": "P-1", "property": "relaxed structure and formation energy", "method": {"name": "r²SCAN+rVV10", "program": "dft", "known_error": "On compounds of Pa to Cm in our tests, with or without rVV10, it missed over 50 measured formation enthalpies by 0.07 to 0.08 eV per atom and 147 volumes by 2.2% on average."}, "notes": ["DFT took every step of the relaxation. No distortion of lower symmetry was looked for, except any that an order of spins or orbitals brings, so the crystal may be unstable against one.", "The values with spin–orbit coupling rest on a further run, with no atom moved and the spins started along c. All the others leave it out. With Pa to Cm we haven't tested the coupling's effect on the formation energy against measurement, and it can differ much between functionals and between programs.", "The hull is built from a list of measured and predicted phases of these elements, in the same method. Most of those were relaxed by a learned potential and then loosely by DFT, which in a few left the potential's cell as it was.", "In our tests the cohesive energies of Th to Cm missed by up to 1 eV per atom.", "The density takes Cm's mass number as 247.", "A label such as I1 counts that element's sites, in the structure's order.", "Our list of phases has no other structure of this formula, so none was compared.", "Nearly all the compounds of Cm from which the hull is built are copies of like elements' compounds, so a missing competing phase is likelier than usual.", "Curium has no stable isotope, so this crystal is radioactive.", "Its gap is called direct or indirect in the zone of the magnetic cell, which is twice as large as the crystal's primitive cell and folds its bands.", "The gap of a halide in r²SCAN+rVV10 is typically 25 to 35% too narrow, by our tests.", "With spin–orbit coupling a gap in r²SCAN+rVV10 is usually too narrow, so it needn't be nearer the real one than the gap without.", "r²SCAN+rVV10 can choose the wrong magnetic order, or give one to a crystal that really has none."], "caution": "Some of these results are doubtful; see the notes after them.", "values": {"formation_energy_eV_per_atom": -1.476, "energy_above_hull_meV_per_atom": 37, "cohesive_energy_eV_per_atom": 3.32, "band_gap_eV": 2.5, "gap_is_direct": true, "least_direct_gap_eV": 2.5, "density_g_per_cm3": 5.73, "volume_Å3_per_atom": 37.56, "magnetic_order": "antiferromagnetic", "kind_of_order_is_decided_in_this_method": true, "net_moment_μB_per_formula_unit": 0.0, "formation_energy_with_spin_orbit_eV_per_atom": -1.447, "band_gap_with_spin_orbit_eV": 1.97, "dimensions_of_bonding": 3, "is_polar": false, "nearest_neighbours_Å": {"Cm–I": 3.04, "Na–I": 3.18}, "neighbours": {"Na": "7 I at 3.18 to 3.79 Å", "Cm": "7 I at 3.04 to 3.24 Å", "I1": "2 Cm at 3.17 and 3.18 Å and 2 Na at 3.26 and 3.79 Å", "I2": "2 Cm at 3.21 and 3.23 Å and 2 Na at 3.25 and 3.41 Å", "I3": "1 Cm at 3.04 Å and 2 Na at 3.18 Å", "I4": "2 Cm at 3.11 and 3.24 Å and 1 Na at 3.26 Å"}, "lowest_mixture_of_other_formulas": [{"formula": "CmI3", "space_group": "Cmcm", "share_of_atoms": 0.667, "formation_energy_eV_per_atom": -1.534, "structure_is_by_analogy": true}, {"formula": "NaI", "space_group": "Fm-3m", "share_of_atoms": 0.333, "formation_energy_eV_per_atom": -1.472, "structure_is_from": "the Materials Project"}], "energy_above_that_mixture_meV_per_atom": 37}, "structure": {"cell": {"a": 7.399, "b": 7.727, "c": 7.999, "alpha": 91.46, "beta": 87.79, "gamma": 80.71}, "sites": [["Na", "2i", 0.2249, 0.162, 0.0648], ["Cm", "2i", 0.2062, 0.6943, 0.44], ["I", "2i", 0.0596, 0.5139, 0.7582], ["I", "2i", 0.0999, 0.0119, 0.7115], ["I", "2i", 0.4049, 0.7653, 0.116], ["I", "2i", 0.4245, 0.2975, 0.3883]], "relaxed_in": "r²SCAN+rVV10", "before_relaxation": {"source": "a guess, made by putting other elements into another crystal's structure, with its cell estimated from like compounds, by learned potentials and a fit to DFT's volumes", "space_group": "P-1", "cell": {"a": 7.707, "b": 7.855, "c": 8.149, "alpha": 89.59, "beta": 86.9, "gamma": 78.01}, "sites": [["Na", "2i", 0.2375, 0.1797, 0.0408], ["Cm", "2i", 0.2075, 0.6968, 0.4452], ["I", "2i", 0.0385, 0.5208, 0.7474], ["I", "2i", 0.1141, 0.02, 0.6953], ["I", "2i", 0.3906, 0.7897, 0.1287], ["I", "2i", 0.4419, 0.3134, 0.3798]]}}, "notes_on_the_results": {"notes": ["Through its 7 I, Na shares edges with 3 Na and 4 Cm, and corners with 4 Cm. Through its 7 I, Cm shares edges with 4 Na and 3 Cm, and corners with 4 Na.", "The formation energy is relative to bcc Na, antiferromagnetic distorted double hcp Cm and solid I₂.", "Its band edges weren't searched for again with spin–orbit coupling, so its gap with that may be too wide."]}, "run_times": {"relaxation_and_ground_state": ["r²SCAN+rVV10 single point, 15 runs (spin-polarised): from 25 s to 62 s (both of those: 24 atoms, 8 k-points, light settings) on 16 vCPUs (Intel Xeon), summing to 10 min.", "r²SCAN+rVV10 single point, 3 runs (12 atoms, 16 k-points, spin-polarised, light settings): 48 to 92 s each on 4 vCPUs (Intel Xeon), summing to 3.5 min.", "r²SCAN+rVV10 relaxation, 4 runs (spin-polarised): from 2.3 min (12 atoms, 90 k-points, 2 steps) to 7.1 min (12 atoms, 3×3×3 k-mesh, 18 steps) on 16 vCPUs (Intel Xeon), summing to 16 min.", "r²SCAN+rVV10 single point with band energies, 3 runs (24 atoms, spin-polarised): from 76 s (9 k-points, bands at 11 k-points) to 4.5 min (48 k-points, bands at 59 k-points) on 16 vCPUs (Intel Xeon), summing to 9.2 min.", "r²SCAN+rVV10+SOC single point with band energies (24 atoms, 9 k-points, bands at 11 k-points): 12 min on 16 vCPUs (Intel Xeon).", "Together these used 13 vCPU-hours."]}}